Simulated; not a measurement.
{"molecule": "Al(OEt)", "what": "The cross section and rate for the ionisation of ethoxoaluminium by electrons, with its polarisability, in the gas", "formula": "C2H5AlO", "ligands": {"OEt": "ethoxo"}, "about": "Each species is calculated as one molecule in vacuum, in its lowest form found. Molecules are chosen to fill series, and some have never been made.", "series": ["The ions of M(OEt), in the gas", "The ions of AlX, in the gas", "The ions of AlHₙ(OEt), in the gas", "The ions of AlMeₙ(OEt), in the gas", "The ions of AlClₙ(OEt), in the gas", "The ions of Al(OEt)ₙ, in the gas"], "method": {"structure": "The lowest form found of the neutral, a singlet, from starts that the learned potential OrbMol-v2 proposed. It was relaxed in ωB97X-D3(BJ), in PySCF.", "cross_section": "The binary-encounter-Bethe (BEB) model of Kim and Rudd (Phys. Rev. A 50, 3954), a formula with no fitted constant, on the binding and kinetic energies of Hartree–Fock orbitals from PySCF 2.15.1. Those are in def2-TZVP. The level with the largest share (96%) of the orbital that ωB97X-D3(BJ)'s ion lacks is moved to ωB97M-V's vertical ionisation energy, as is any that lies above that, and the others keep Hartree–Fock's energies, which are often too deep. The rates depend strongly on those levels, so they're rougher than the peak. It's the total over all the ions that a collision gives, but leaves out excitation followed by autoionisation. Orbitals of like energies are listed together. Atoms beyond Ne have that basis uncontracted, and SBKJC core potentials, after Huo and Kim (Chem. Phys. Lett. 319, 576). Ionisation from those cores is left out.", "on_G₀W₀'s_levels": "The same sum, on ωB97X-D3(BJ)'s orbitals in that basis, with their binding energies from PySCF's G₀W₀ (density-fitted, by analytic continuation), and with no level moved. Each estimates a band of the photoelectron spectrum, without spin–orbit coupling, though beyond about 20 eV a real band often breaks up into satellites. Levels that DFT puts deeper than 40 eV only keep DFT's energies, and are marked so. A level's make-up is Löwdin's, in the free atoms' orbitals.", "dipole_and_polarisability": "ωB97M-V without its VV10 term, in PySCF, with all electrons in x2c-TZVPPall and diffuse functions. The polarisability is the electronic part alone, from the dipole in small static fields."}, "checks_against_measurements": ["On 13 measured peak cross sections of main-group molecules (etchants, CO2 and halides of Si, Ga, Ge and Sn), BEB on Hartree–Fock's levels is off by a mean of 1.54 Å² (20.6%), and it misses the limits that were set beforehand (20% in values, 50% in their differences, and 85% of those with the right sign). Its mean signed error is -9.8%, and its largest is 3.71 Å². Its differences between related molecules are 38% off, and 10 of the 11 that are clearly not zero have the right sign. On those 13, BEB on G₀W₀'s levels is off by 22.7%, and misses the limits too. On 7 more (alcohols, oxides of nitrogen and C2H2), which are too few to judge, the two are off by 12.5% and 20.6%, or 16.1% and 19.5% with a rough value for SiMe4.", "The rates, and the cross sections away from the peak, aren't checked.", "On 240 measured photoelectron bands up to 20 eV, of 50 small closed-shell molecules with no metal (matched in order), G₀W₀ is off by a mean of 0.24 eV (1.6%) and at most 1.0 eV, which passes the limit of 3% that was set beforehand. On 58 measured first bands of closed shells, many with heavy atoms, G₀W₀ is off by a mean of 0.15 eV (1.3%) and at most 0.5 eV, which passes the limit of 3% that was set beforehand. Radicals' aren't checked.", "On 16 measured polarisabilities (of hydrides, halides, three metallocenes and OsO4), ωB97M-V is off by a mean of 0.31 Å³ (3.6%), which passes the limit of 6% that was set beforehand, as do its trends. It had no case like this one, so this counts as unchecked."], "vertical_ionisation_energy_eV": {"ωB97M-V": 8.88, "PBE0-D3(BJ)": 8.7, "r²SCAN-D4": 8.52, "B2GP-PLYP-D3(BJ)": 8.66, "CCSD(T)": 8.78}, "Hartree–Fock_orbitals_[binding_eV,kinetic_eV,electrons]": [[8.4, 10.0, 2, "moved to the ionisation energy"], [11.9, 48.4, 4], [14.3, 34.3, 2], [14.5, 30.3, 2], [15.9, 40.4, 2], [17.5, 29.3, 2], [17.9, 41.3, 2], [22.9, 39.6, 2], [27.4, 39.7, 2], [35.9, 69.6, 2], [306.0, 436.0, 4], [558.6, 794.3, 2]], "BEB_cross_section_Å²": {"10 eV": 0.349, "12 eV": 0.961, "15 eV": 2.15, "20 eV": 4.32, "30 eV": 7.32, "50 eV": 9.6, "70 eV": 9.99, "100 eV": 9.6, "200 eV": 7.52, "500 eV": 4.38, "1000 eV": 2.65}, "its_peak": {"eV": 70, "Å²": 9.99}, "BEB_rate_coefficient_for_Maxwellian_electrons_m³_per_s": {"kT = 2 eV": {"value": 4.8e-16, "with_the_methods'_highest_and_lowest_ionisation_energies": [4.8e-16, 6e-16]}, "kT = 3 eV": {"value": 3.1e-15, "with_the_methods'_highest_and_lowest_ionisation_energies": [3.1e-15, 3.6e-15]}, "kT = 5 eV": {"value": 1.7e-14, "with_the_methods'_highest_and_lowest_ionisation_energies": [1.7e-14, 1.9e-14]}, "kT = 10 eV": {"value": 7.7e-14, "with_the_methods'_highest_and_lowest_ionisation_energies": [7.7e-14, 8.1e-14]}}, "on_G₀W₀'s_levels": {"G₀W₀_levels_[binding_eV,kinetic_eV,electrons,make-up]": [[8.8, 11.9, 2, "76% Al 3s"], [10.8, 51.1, 4, "62% O 2p"], [13.5, 33.6, 2, "46% C 2p, 34% H 1s"], [13.8, 30.9, 2, "53% C 2p, 37% H 1s"], [14.7, 39.0, 2, "56% C 2p, 27% O 2p"], [16.2, 28.4, 2, "58% C 2p, 24% H 1s"], [16.6, 41.4, 2, "42% O 2p, 34% C 2p"], [20.6, 41.0, 2, "31% C 2s, 28% H 1s"], [24.1, 41.3, 2, "50% C 2s, 26% H 1s"], [30.4, 69.5, 2, "65% O 2s"], [280.0, 435.5, 4, "99% C 1s", "DFT's"], [522.3, 793.8, 2, "100% O 1s", "DFT's"]], "BEB_cross_section_Å²": {"10 eV": 0.348, "12 eV": 1.12, "15 eV": 2.49, "20 eV": 4.98, "30 eV": 8.29, "50 eV": 10.7, "70 eV": 11.1, "100 eV": 10.6, "200 eV": 8.26, "500 eV": 4.79, "1000 eV": 2.89}, "its_peak": {"eV": 68, "Å²": 11.1}, "BEB_rate_coefficient_for_Maxwellian_electrons_m³_per_s": {"kT = 2 eV": 5.4e-16, "kT = 3 eV": 3.5e-15, "kT = 5 eV": 1.9e-14, "kT = 10 eV": 8.8e-14}, "agreement": "Its first level, at 8.83 eV, is 1% below ωB97M-V's vertical ionisation energy. Its peak is 11% above that on Hartree–Fock's levels, and its rate at kT = 3 eV is 14% above theirs."}, "in_ωB97M-V": {"dipole_moment_D": 0.93, "mean_polarisability_Å³": 10.4}, "atoms_in_ωB97X-D3(BJ)_Å": "Al 0.000 0.000 0.000; C 0.364 3.827 0.302; C 1.399 2.715 0.354; O 0.804 1.457 0.197; H -0.159 3.817 -0.657; H -0.374 3.698 1.098; H 0.842 4.803 0.427; H 2.144 2.859 -0.437; H 1.931 2.742 1.312", "run_times": ["ωB97X-D3(BJ) relaxations of a neutral species, with its vibrations, and its single points in four functionals and with spin–orbit coupling, and its ions at that structure, its Hartree–Fock orbitals and its dipole in small fields, in PySCF (9 atoms): 456 s on 4 vCPUs (AMD EPYC).", "ωB97X-D3(BJ) single points of a neutral and its cation, with the neutral's Hartree–Fock orbitals and G0W0 levels, in PySCF (9 atoms): 43 s on 4 vCPUs (Intel Xeon)."]}